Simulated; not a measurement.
{"formula": "Ga5As3S3", "space_group": "Pmm2", "property": "effective masses", "method": {"name": "r²SCAN without spin–orbit coupling or phonons, as the bare bands' conductivity masses, averaged over each edge's carriers at 300 K", "program": "The DFT code and BoltzTraP2 26.3.1", "known_error": "In our tests against HSE06 with spin–orbit coupling, r²SCAN's mean masses were 8% off for the electrons of 12 semiconductors and 13% off for the holes of nine, which were mostly too light."}, "notes": ["A carrier's mass is the harmonic mean over directions.", "The distance to the next band is the least at one k-point, among the states within 0.1 eV of the edge.", "Values are capped at 50 mₑ. A heavier mass is only rough, and the interpolation's noise can make it far too light.", "Coordinates of k are in the reciprocal axes of the conventional cell.", "The remaining notes are on the crystal's structure and ground state.", "The gap in r²SCAN is typically 20 to 30% too narrow, by our tests."], "structure": {"cell": {"a": 3.884, "b": 11.606, "c": 5.577}, "sites": [["Ga", "1a", 0, 0, 0], ["Ga", "2g", 0, 0.3454, 0.0274], ["Ga", "2h", 0.5, 0.1748, 0.5042], ["As", "1c", 0.5, 0, 0.2597], ["As", "2g", 0, 0.1767, 0.7627], ["S", "1b", 0, 0.5, 0.7964], ["S", "2h", 0.5, 0.3401, 0.2738]], "relaxed_in": "r²SCAN", "starting_structure": "a calculated one, made by putting other elements into a structure from the Materials Project or the Crystallography Open Database and relaxing it with the learned potential PET-OMat"}, "values": {"electron_mass_mₑ": 0.17, "electron_masses_by_direction_mₑ": {"along a": 0.14, "along c": 0.19, "along b": 0.21}, "electron_density_of_states_mass_mₑ": 0.17, "effective_density_of_conduction_states_at_300_K_per_cm3": 1.7e+18, "conduction_bottom_at": "Γ", "distance_to_the_next_conduction_band_eV": 0.74, "hole_mass_mₑ": 0.29, "hole_masses_by_direction_mₑ": {"along a": 0.11, "along c": 0.63, "along b": "over 50"}, "hole_density_of_states_mass_mₑ": 0.91, "effective_density_of_valence_states_at_300_K_per_cm3": 2.2e+19, "valence_top_at": "zone-boundary point k = (0, 0.5, 0)", "distance_to_the_next_valence_band_eV": 0.23}, "ground_state": {"method": "r²SCAN", "program": "dft", "energy_above_hull_meV_per_atom": 20, "magnetic_order": "none"}, "notes_on_the_results": {"notes": ["The valence band comes within 0.02 eV of its top at Γ too.", "Holes, whose edge lies at the zone-boundary point k = (0, 0.5, 0): 0.11 mₑ along a, 0.63 along c and 220 along b, with a harmonic mean of 0.29. Their band comes within 0.02 eV of that edge at Γ, where the gap counts as direct. Their density-of-states mass, with all bands and valleys, is 0.91 mₑ. At the edge's own wavevector, the next band lies 0.31 eV lower. Among the states within 0.1 eV of the edge, that vertical distance falls to about 0.23 eV."]}, "run_times": {"this_property": ["r²SCAN single point with band energies, 2 runs (11 atoms, 32 k-points): 13 s (bands at 1 k-point) and 28 s (bands at 50 k-points) on 4 vCPUs (AMD EPYC).", "r²SCAN single point with band energies, 5 runs (11 atoms, 32 k-points): from 12 s (bands at 106 k-points) to 26 s (bands at 216 k-points) on 16 vCPUs (AMD EPYC), summing to 95 s.", "BoltzTraP2, band interpolation and Boltzmann transport (11 atoms, 3 bands, 594 irreducible k-points): 16 s on 4 vCPUs (Intel Xeon).", "Together these used 29 vCPU-minutes."]}}